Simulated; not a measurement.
{"formula": "BaSrGeS4", "space_group": "P2_1/m", "property": "infrared spectrum", "method": {"name": "r²SCAN+rVV10, from the harmonic vibrations at Γ and the Born charges, with the response to a field in r²SCAN", "program": "dft", "known_error": "In our tests of r²SCAN on 200 measured infrared and Raman lines of 41 crystals, half of the frequencies were within 1.6% and nine in ten within 7%, soft ones worst, but no intensity was compared with a measurement."}, "notes": ["By symmetry, the optical modes are 13Ag + 8Bg, seen in Raman spectra alone; and 7Au + 11Bu, seen in infrared spectra alone.", "Only a few kinds of bond are examined in naming a mode's motion, so it may also stretch others.", "The lines are at their harmonic, transverse frequencies, and a negative one is imaginary. Stability away from Γ wasn't calculated. Intensities are areas, averaged over directions and for a mole of the formula as it's written. A relative one has the largest as 100, and is null where symmetry forbids the line. Brackets give the direction of the field that is absorbed. Only the main shares of the kinetic energy are given.", "The remaining notes are on the crystal's structure and ground state.", "The gap in r²SCAN+rVV10 is typically 20 to 30% too narrow, by our tests."], "caution": "Some of these results are doubtful; see the notes after them.", "structure": {"cell": {"a": 6.724, "b": 6.733, "c": 8.546, "beta": 108.42}, "sites": [["Ba", "2e", 0.2244, 0.25, 0.4287], ["Sr", "2e", 0.2756, 0.25, 0.9479], ["Ge", "2e", 0.7166, 0.25, 0.8045], ["S", "2e", 0.898, 0.25, 0.0686], ["S", "2e", 0.9101, 0.25, 0.6371], ["S", "4f", 0.4998, 0.0051, 0.2503]], "relaxed_in": "r²SCAN+rVV10", "starting_structure": "a calculated one from the Alexandria database"}, "values": {"infrared_active_lines": 18, "strongest_line_cm-1": null, "as_calculated_for_the_unstable_structure": {"strongest_line_cm-1": 397, "its_intensity_km_per_mol": 271, "total_intensity_km_per_mol": 2089, "highest_polar_longitudinal_frequency_cm-1": 439, "lines": [{"frequency_cm-1": -29, "symmetry": "Au (∥ b)", "relative_intensity": 44, "raman_active": false, "kinetic_energy": "S 67%, Sr 28%"}, {"frequency_cm-1": 51, "symmetry": "Bg", "relative_intensity": null, "raman_active": true, "kinetic_energy": "Sr 49%, Ba 32%, S 19%"}, {"frequency_cm-1": 60, "symmetry": "Ag", "relative_intensity": null, "raman_active": true, "kinetic_energy": "Ba 71%"}, {"frequency_cm-1": 66, "symmetry": "Au (∥ b)", "relative_intensity": 6, "raman_active": false, "kinetic_energy": "Ba 60%, Sr 30%"}, {"frequency_cm-1": 77, "symmetry": "Bg", "relative_intensity": null, "raman_active": true, "kinetic_energy": "Ba 46%, Sr 24%, Ge 17%"}, {"frequency_cm-1": 77, "symmetry": "Bu (⊥ b)", "relative_intensity": 10, "raman_active": false, "kinetic_energy": "Ba 62%, Sr 24%"}, {"frequency_cm-1": 83, "symmetry": "Ag", "relative_intensity": null, "raman_active": true, "kinetic_energy": "Ba 45%, Sr 25%, S 17%"}, {"frequency_cm-1": 87, "symmetry": "Ag", "relative_intensity": null, "raman_active": true, "kinetic_energy": "Ba 38%, Sr 32%, Ge 17%"}, {"frequency_cm-1": 90, "symmetry": "Bg", "relative_intensity": null, "raman_active": true, "kinetic_energy": "S 46%, Ge 31%, Ba 20%", "motion": "shifts GeS₄ groups"}, {"frequency_cm-1": 104, "symmetry": "Ag", "relative_intensity": null, "raman_active": true, "kinetic_energy": "Sr 50%, S 24%, Ba 23%"}, {"frequency_cm-1": 105, "symmetry": "Au (∥ b)", "relative_intensity": 6, "raman_active": false, "kinetic_energy": "S 81%", "motion": "turns GeS₄ groups"}, {"frequency_cm-1": 113, "symmetry": "Bg", "relative_intensity": null, "raman_active": true, "kinetic_energy": "S 86%", "motion": "turns GeS₄ groups"}, {"frequency_cm-1": 120, "symmetry": "Bu (⊥ b)", "relative_intensity": 37, "raman_active": false, "kinetic_energy": "Ba 58%, S 27%"}, {"frequency_cm-1": 123, "symmetry": "Ag", "relative_intensity": null, "raman_active": true, "kinetic_energy": "Ge 43%, S 37%, Ba 15%", "motion": "shifts GeS₄ groups"}, {"frequency_cm-1": 134, "symmetry": "Bu (⊥ b)", "relative_intensity": 31, "raman_active": false, "kinetic_energy": "Sr 44%, Ge 30%, S 23%"}, {"frequency_cm-1": 141, "symmetry": "Bu (⊥ b)", "relative_intensity": 66, "raman_active": false, "kinetic_energy": "Sr 56%, S 22%, Ge 21%"}, {"frequency_cm-1": 143, "symmetry": "Ag", "relative_intensity": null, "raman_active": true, "kinetic_energy": "Sr 46%, S 29%, Ge 21%"}, {"frequency_cm-1": 144, "symmetry": "Au (∥ b)", "relative_intensity": 2, "raman_active": false, "kinetic_energy": "S 64%, Ge 24%"}, {"frequency_cm-1": 148, "symmetry": "Bg", "relative_intensity": null, "raman_active": true, "kinetic_energy": "S 89%", "motion": "turns GeS₄ groups"}, {"frequency_cm-1": 154, "symmetry": "Bu (⊥ b)", "relative_intensity": 7, "raman_active": false, "kinetic_energy": "S 79%", "motion": "turns GeS₄ groups"}, {"frequency_cm-1": 161, "symmetry": "Ag", "relative_intensity": null, "raman_active": true, "kinetic_energy": "S 74%, Sr 24%", "motion": "turns GeS₄ groups"}, {"frequency_cm-1": 176, "symmetry": "Au (∥ b)", "relative_intensity": 2, "raman_active": false, "kinetic_energy": "S 99%", "motion": "bends GeS₄ groups"}, {"frequency_cm-1": 189, "symmetry": "Au (∥ b)", "relative_intensity": 67, "raman_active": false, "kinetic_energy": "S 86%", "motion": "bends GeS₄ groups"}, {"frequency_cm-1": 193, "symmetry": "Bg", "relative_intensity": null, "raman_active": true, "kinetic_energy": "S 88%", "motion": "bends GeS₄ groups"}, {"frequency_cm-1": 198, "symmetry": "Bg", "relative_intensity": null, "raman_active": true, "kinetic_energy": "S 95%", "motion": "bends GeS₄ groups"}, {"frequency_cm-1": 198, "symmetry": "Ag", "relative_intensity": null, "raman_active": true, "kinetic_energy": "S 89%", "motion": "bends GeS₄ groups"}, {"frequency_cm-1": 200, "symmetry": "Bu (⊥ b)", "relative_intensity": 32, "raman_active": false, "kinetic_energy": "S 86%", "motion": "bends GeS₄ groups"}, {"frequency_cm-1": 230, "symmetry": "Bu (⊥ b)", "relative_intensity": 53, "raman_active": false, "kinetic_energy": "S 77%", "motion": "bends GeS₄ groups"}, {"frequency_cm-1": 241, "symmetry": "Ag", "relative_intensity": null, "raman_active": true, "kinetic_energy": "S 86%", "motion": "bends GeS₄ groups"}, {"frequency_cm-1": 251, "symmetry": "Ag", "relative_intensity": null, "raman_active": true, "kinetic_energy": "S 83%", "motion": "bends GeS₄ groups"}, {"frequency_cm-1": 256, "symmetry": "Bu (⊥ b)", "relative_intensity": 51, "raman_active": false, "kinetic_energy": "S 83%", "motion": "bends GeS₄ groups"}, {"frequency_cm-1": 374, "symmetry": "Bu (⊥ b)", "relative_intensity": 77, "raman_active": false, "kinetic_energy": "S 87%", "motion": "stretches Ge–S"}, {"frequency_cm-1": 378, "symmetry": "Ag", "relative_intensity": null, "raman_active": true, "kinetic_energy": "S 94%", "motion": "stretches Ge–S"}, {"frequency_cm-1": 391, "symmetry": "Au (∥ b)", "relative_intensity": 96, "raman_active": false, "kinetic_energy": "S 66%, Ge 34%", "motion": "stretches Ge–S antisymmetrically"}, {"frequency_cm-1": 392, "symmetry": "Ag", "relative_intensity": null, "raman_active": true, "kinetic_energy": "S 70%, Ge 30%", "motion": "stretches Ge–S antisymmetrically"}, {"frequency_cm-1": 392, "symmetry": "Bg", "relative_intensity": null, "raman_active": true, "kinetic_energy": "S 66%, Ge 34%", "motion": "stretches Ge–S antisymmetrically"}, {"frequency_cm-1": 397, "symmetry": "Bu (⊥ b)", "relative_intensity": 100, "raman_active": false, "kinetic_energy": "S 77%, Ge 23%", "motion": "stretches Ge–S"}, {"frequency_cm-1": 409, "symmetry": "Ag", "relative_intensity": null, "raman_active": true, "kinetic_energy": "S 70%, Ge 30%", "motion": "stretches Ge–S antisymmetrically"}, {"frequency_cm-1": 416, "symmetry": "Bu (⊥ b)", "relative_intensity": 83, "raman_active": false, "kinetic_energy": "S 69%, Ge 30%", "motion": "stretches Ge–S antisymmetrically"}]}}, "ground_state": {"method": "r²SCAN+rVV10", "program": "dft", "energy_above_hull_meV_per_atom": 0, "magnetic_order": "none"}, "notes_on_the_results": {"notes": ["The second strongest line, at 391 cm⁻¹, is 96% as strong as the strongest, so a small error could make them change places. No line or strength counts as a value, since the structure is unstable.", "The Born charges, as means over directions and each element's atoms, are 2.84 for Ba, 2.38 for Sr, 2.54 for Ge and −1.94 for S. A line's dipole needn't follow from the mean Born charges, since their principal values run from −3.00 to −1.53 for S.", "An imaginary frequency means that in r²SCAN+rVV10 the crystal would distort along that vibration. Moving the atoms along the vibration at 29i cm⁻¹ would lower the space group to P2_1."]}, "run_times": {"this_property": ["r²SCAN+rVV10 finite-difference Γ-point phonons with their ground state (14 atoms, 48 k-points): 1.7 min on 16 vCPUs (AMD EPYC).", "r²SCAN DFPT permittivity and Born charges with their ground state (14 atoms, 48 k-points, further k-points of its own for the field's response): 23 s on 16 vCPUs (AMD EPYC).", "Together these used 33 vCPU-minutes."]}}